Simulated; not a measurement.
{"material": "amorphous SiO₂/largely crystalline HfO₂ with an oxide layer of Sn, at 3.6×10¹⁴ cations/cm²", "family": "thinner and thicker dipole layers between amorphous silica and largely crystalline hafnia", "design": {"dopant": "Sn", "codopant": null, "share": 50, "cations": 4}, "added_cations_1e14_per_cm2": {"Sn": 3.63}, "method": "Learned potentials made this structure. NEP89 quenched the two films, and PET-MAD relaxed them, and then, with every mass set to 25 u, melted the middle of the stack at 5000 K, held it at 3200 K for 4.5 ps, cooled it to 1400 K in 9 ps and then to 100 K, and relaxed it. r²SCAN at 500 eV (PAW, Γ point, dipole correction) then relaxed it for up to 12 steps, towards 0.12 eV/Å. Atoms tagged 0 stayed where the potentials put them, and those tagged 2 moved as one body. The undoped stacks' and crystalline oxides' values were calculated beforehand in the DFT code, with the same PAW files. A threshold shift is the vacuum step of a blank, which is the same stack with a layer of HfO₂, less this stack's. The blank's layer has as many cations as this one. What HSE06 adds to the blank is taken from a blank with eight. No cell was tested for whether bonds still join the silica to the hafnia.", "check_against_measurements": "At this dose the method failed its check. With La, Al and Y, mean shifts from the blank were 0.165 V off, where predicting no shift gives 0.166, though the three came out in the measured order. From the stack with no layer, which wasn't the check's zero, they were 0.05 V off. The measured values were interpolated or scaled from other doses, and the other elements and quantities are unchecked at this one. No measured shift was compared for Sn.", "limits": "There is no silicon channel, gate metal or fixed charge, and the layer was put at the interface by hand. The potentials have no explicit long-range electrostatics. PET-MAD's energies favour large dipoles more than r²SCAN's do, so it probably exaggerates differences between layers. The slab's free faces can set its gap. The melt's height is fixed by an assumed volume for each oxide, which the added thickness mostly repeats.", "note": "This is one small glass. Its step scatters from glass to glass by 0.6 to 1.2 V, depending on the layer, so only the mean of many is a prediction. A state's shares are as the DFT code divides it among the atoms, and another division would give other shares.", "zero_of_the_shifts": "The blank only adds HfO₂ to HfO₂, which should shift nothing, yet its vacuum step lies 0.21 ± 0.05 V from that of the stack with no layer, for an unknown cause. So the zero of these shifts is unsure by about that much, and those from the blank were mostly more negative than the measured ones. This layer's mean shift is negative from the blank and positive from the stack with no layer, so the calculation doesn't show which way it moves a threshold.", "threshold_shift_of_all_cells_V": {"mean": -0.082, "standard_error": 0.066, "cells": 118, "mean_from_the_stack_with_no_layer": 0.111}, "r2SCAN": {"vacuum_step_hafnia_less_silica_eV": -0.207, "slab_gap_eV": 2.152, "highest_filled_state_shares": {"O": 0.95, "Si": 0.0, "Hf": 0.05, "Sn": 0.0}, "lowest_empty_state_shares": {"O": 0.58, "Si": 0.03, "Hf": 0.06, "Sn": 0.34}, "threshold_shift_V": -1.222, "largest_force_left_eV_per_angstrom": 0.068, "dopants": {"Sn": {"effective_coordination_number": 5.0, "oxygen_bond_angstrom": 2.047, "share_of_its_oxygens_on_Si": 0.29, "share_of_its_oxygens_on_Hf": 0.76}}, "Si_O_Si_bridges": 43, "oxygens_on_one_Si": 10, "O_O_bonds": 0}, "structure_from_the_learned_potentials": {"cell_angstrom": [10.5, 10.5, 28.0], "elements": "O O O O O Si Si O O O O O O O Si O O Si O O O Si Si Si Si O O Si O O O Si O Si O O O O O O O Si O O O Si O Si O O Si Si O O Si O Si O O Si Si O O O Si O Si O O Si O Si O O O O Hf Hf O Hf Hf O O O O O O O O Hf O O Hf Hf O Hf O Hf Hf O O O Hf O Hf Hf O Hf O Hf O O O O Hf O Hf Hf O Hf O Hf O Hf O O O O O O O O O O O O O O O Hf Hf Hf O O O O O Sn O Sn O O Sn O Sn O", "tags": "000100001100000111100001011101001111100100100110101111101101001110011110211212212211111222212122211111211222112122121222111211122212112221212112111111111111", "positions_angstrom": [[8.595, 2.858, 5.262], [7.49, 2.323, 7.572], [4.572, 2.184, 7.857], [4.296, 4.389, 12.478], [8.938, 7.068, 8.513], [7.246, 3.088, 6.163], [4.482, 1.883, 6.267], [7.182, 4.684, 6.446], [0.126, 2.015, 11.661], [4.127, 0.531, 9.695], [0.291, 10.341, 7.927], [3.583, 8.041, 5.81], [9.866, 8.601, 6.22], [5.073, 6.066, 6.374], [10.054, 2.414, 5.864], [10.042, 4.389, 11.777], [1.117, 6.312, 12.36], [5.071, 1.817, 9.412], [5.028, 3.269, 10.147], [5.875, 2.416, 5.583], [7.478, 7.368, 6.412], [3.532, 6.531, 6.414], [8.811, 2.454, 8.494], [0.813, 5.918, 13.908], [6.568, 6.095, 6.949], [8.986, 3.557, 9.655], [2.956, 9.174, 10.872], [2.959, 7.759, 14.832], [2.935, 6.519, 7.935], [3.243, 4.999, 10.1], [10.207, 0.818, 5.526], [3.209, 9.513, 6.398], [1.437, 1.75, 14.905], [8.841, 7.74, 10.021], [2.318, 7.445, 17.698], [5.125, 9.13, 12.415], [9.056, 1.14, 9.431], [2.65, 5.409, 5.6], [6.499, 6.269, 8.57], [6.458, 1.216, 10.135], [4.184, 0.282, 6.022], [2.167, 3.931, 6.141], [0.931, 5.635, 9.675], [8.343, 9.506, 8.039], [10.048, 2.59, 7.474], [6.009, 7.135, 9.85], [2.886, 8.138, 13.275], [9.527, 10.202, 8.936], [8.06, 2.447, 11.832], [0.786, 3.398, 5.438], [4.567, 4.634, 10.916], [3.501, 9.355, 12.412], [9.696, 9.138, 10.137], [4.964, 8.311, 9.474], [0.222, 5.756, 11.132], [2.064, 4.099, 7.776], [3.797, 9.45, 9.495], [9.759, 6.198, 14.404], [1.741, 9.798, 5.802], [9.402, 3.014, 11.148], [8.673, 8.107, 7.244], [3.147, 9.31, 8.0], [9.46, 6.724, 11.062], [10.325, 4.407, 16.577], [6.279, 9.453, 13.523], [3.262, 2.797, 5.737], [2.335, 5.307, 8.847], [7.296, 7.923, 10.436], [7.238, 0.055, 12.682], [6.849, 1.353, 11.733], [9.81, 1.457, 16.767], [0.245, 10.005, 6.336], [3.912, 2.701, 22.671], [5.052, 2.693, 18.943], [5.624, 1.979, 12.544], [1.47, 2.7, 22.732], [6.19, 2.663, 17.117], [2.619, 4.449, 22.306], [9.12, 7.949, 20.717], [9.096, 0.966, 18.603], [0.031, 6.199, 21.207], [9.16, 9.704, 22.668], [4.652, 6.16, 19.063], [10.402, 8.003, 16.61], [2.618, 9.622, 18.877], [5.522, 7.977, 17.179], [5.138, 9.787, 18.957], [9.16, 2.704, 22.67], [6.718, 2.701, 22.725], [2.618, 0.949, 22.305], [6.399, 0.952, 20.907], [6.876, 1.819, 15.375], [7.865, 4.451, 22.299], [3.769, 4.34, 18.612], [1.47, 9.698, 22.73], [0.033, 2.701, 21.201], [9.122, 0.958, 20.714], [8.607, 4.606, 15.53], [3.538, 0.906, 18.659], [7.878, 6.529, 16.142], [4.086, 2.571, 15.046], [5.081, 4.523, 17.008], [2.619, 7.948, 22.307], [5.503, 9.977, 14.9], [0.967, 2.769, 17.336], [5.281, 6.202, 21.197], [6.395, 4.452, 20.908], [7.866, 7.95, 22.299], [7.991, 9.698, 16.43], [5.308, 3.381, 13.82], [3.872, 0.952, 20.72], [0.117, 6.168, 19.09], [6.719, 6.202, 22.723], [3.912, 9.704, 22.677], [5.83, 6.18, 16.096], [3.87, 7.955, 20.72], [3.2, 0.761, 15.153], [7.868, 0.952, 22.297], [1.147, 0.95, 20.916], [0.034, 9.699, 21.201], [4.29, 6.89, 15.122], [0.743, 6.135, 17.363], [10.34, 2.523, 18.973], [5.281, 2.701, 21.198], [7.742, 3.817, 17.107], [2.158, 4.627, 17.438], [6.57, 4.725, 14.716], [1.145, 4.452, 20.92], [1.472, 6.199, 22.738], [3.915, 6.202, 22.674], [2.7, 9.15, 15.713], [6.72, 9.702, 22.725], [7.142, 1.051, 18.015], [10.321, 9.921, 18.82], [9.117, 4.457, 20.715], [3.868, 4.455, 20.717], [9.16, 6.2, 22.679], [3.132, 0.21, 13.225], [1.147, 7.946, 20.919], [6.08, 9.922, 16.948], [5.281, 9.702, 21.202], [3.994, 8.021, 18.654], [4.607, 0.897, 16.912], [6.397, 7.952, 20.908], [1.973, 0.793, 17.084], [2.505, 2.625, 18.746], [9.651, 9.9, 14.419], [1.229, 9.323, 17.43], [1.282, 4.389, 14.081], [0.55, 2.702, 13.475], [5.51, 5.962, 10.852], [9.242, 2.827, 14.394], [8.671, 0.934, 15.188], [7.215, 8.214, 14.007], [8.848, 8.174, 15.24], [1.69, 6.734, 15.018]]}, "structure_after_r2SCAN": {"cell_angstrom": [10.5, 10.5, 28.0], "elements": "O O O O O Si Si O O O O O O O Si O O Si O O O Si Si Si Si O O Si O O O Si O Si O O O O O O O Si O O O Si O Si O O Si Si O O Si O Si O O Si Si O O O Si O Si O O Si O Si O O O O Hf Hf O Hf Hf O O O O O O O O Hf O O Hf Hf O Hf O Hf Hf O O O Hf O Hf Hf O Hf O Hf O O O O Hf O Hf Hf O Hf O Hf O Hf O O O O O O O O O O O O O O O Hf Hf Hf O O O O O Sn O Sn O O Sn O Sn O", "tags": "000100001100000111100001011101001111100100100110101111101101001110011110211212212211111222212122211111211222112122121222111211122212112221212112111111111111", "positions_angstrom": [[8.595, 2.858, 5.262], [7.49, 2.323, 7.572], [4.572, 2.184, 7.857], [4.41, 4.27, 12.429], [8.938, 7.068, 8.513], [7.246, 3.088, 6.163], [4.482, 1.883, 6.267], [7.182, 4.684, 6.446], [0.142, 2.008, 11.544], [4.162, 0.536, 9.703], [0.291, 10.341, 7.927], [3.583, 8.041, 5.81], [9.866, 8.601, 6.22], [5.073, 6.066, 6.374], [10.054, 2.414, 5.864], [10.039, 4.397, 11.724], [1.229, 6.274, 12.212], [5.111, 1.817, 9.383], [5.13, 3.288, 10.08], [5.875, 2.416, 5.583], [7.478, 7.368, 6.412], [3.532, 6.531, 6.414], [8.811, 2.454, 8.494], [0.976, 5.801, 13.739], [6.568, 6.095, 6.949], [8.959, 3.565, 9.64], [2.997, 9.097, 10.791], [3.162, 7.567, 14.679], [2.935, 6.519, 7.935], [3.218, 4.91, 10.098], [10.207, 0.818, 5.526], [3.209, 9.513, 6.398], [1.635, 1.7, 14.814], [8.849, 7.739, 10.024], [2.455, 7.247, 17.492], [5.242, 9.043, 12.217], [9.074, 1.142, 9.424], [2.65, 5.409, 5.6], [6.499, 6.269, 8.57], [6.528, 1.186, 9.998], [4.184, 0.282, 6.022], [2.167, 3.931, 6.141], [0.911, 5.645, 9.599], [8.343, 9.506, 8.039], [10.048, 2.59, 7.474], [6.011, 7.152, 9.835], [3.088, 7.954, 13.126], [9.527, 10.202, 8.936], [8.039, 2.434, 11.789], [0.786, 3.398, 5.438], [4.59, 4.613, 10.877], [3.614, 9.225, 12.299], [9.696, 9.14, 10.133], [5.037, 8.356, 9.375], [0.228, 5.744, 11.065], [2.064, 4.099, 7.776], [3.844, 9.458, 9.455], [9.926, 6.073, 14.234], [1.741, 9.798, 5.802], [9.396, 3.021, 11.128], [8.673, 8.107, 7.244], [3.147, 9.31, 8.0], [9.486, 6.734, 11.059], [10.45, 4.216, 16.345], [6.425, 9.316, 13.31], [3.262, 2.797, 5.737], [2.335, 5.307, 8.847], [7.306, 7.902, 10.444], [7.368, -0.043, 12.496], [6.904, 1.261, 11.603], [9.938, 1.251, 16.529], [0.245, 10.005, 6.336], [4.057, 2.491, 22.433], [5.187, 2.486, 18.703], [5.605, 1.77, 12.373], [1.616, 2.49, 22.494], [6.299, 2.478, 16.871], [2.765, 4.24, 22.068], [9.265, 7.739, 20.479], [9.239, 0.768, 18.374], [0.176, 5.989, 20.969], [9.306, 9.495, 22.429], [4.808, 5.954, 18.808], [10.555, 7.857, 16.365], [2.764, 9.414, 18.683], [5.696, 7.777, 16.972], [5.287, 9.581, 18.737], [9.305, 2.494, 22.432], [6.864, 2.492, 22.486], [2.764, 0.739, 22.067], [6.545, 0.742, 20.668], [7.016, 1.709, 15.085], [8.011, 4.241, 22.06], [3.898, 4.138, 18.384], [1.615, 9.488, 22.492], [0.178, 2.491, 20.963], [9.268, 0.748, 20.476], [8.738, 4.439, 15.309], [3.675, 0.701, 18.458], [8.032, 6.38, 15.914], [4.31, 2.382, 14.96], [5.195, 4.314, 16.78], [2.764, 7.738, 22.069], [5.659, 9.811, 14.696], [1.101, 2.586, 17.088], [5.426, 5.992, 20.959], [6.541, 4.242, 20.67], [8.012, 7.741, 22.061], [8.13, 9.524, 16.168], [5.477, 3.187, 13.682], [4.017, 0.742, 20.482], [0.271, 5.973, 18.847], [6.865, 5.992, 22.485], [4.058, 9.494, 22.439], [6.004, 5.972, 15.941], [4.016, 7.746, 20.482], [3.361, 0.582, 15.033], [8.014, 0.742, 22.059], [1.293, 0.741, 20.678], [0.18, 9.489, 20.962], [4.474, 6.675, 14.95], [0.877, 5.944, 17.126], [10.485, 2.31, 18.728], [5.427, 2.491, 20.96], [7.83, 3.68, 16.868], [2.287, 4.445, 17.219], [6.736, 4.58, 14.483], [1.291, 4.242, 20.682], [1.617, 5.989, 22.5], [4.06, 5.992, 22.436], [2.928, 8.956, 15.554], [6.865, 9.492, 22.487], [7.292, 0.877, 17.748], [10.459, 9.718, 18.594], [9.262, 4.247, 20.477], [4.013, 4.246, 20.479], [9.306, 5.991, 22.441], [3.21, 0.061, 13.112], [1.293, 7.736, 20.68], [6.232, 9.714, 16.752], [5.426, 9.492, 20.964], [4.144, 7.811, 18.433], [4.76, 0.663, 16.715], [6.542, 7.743, 20.67], [2.11, 0.558, 16.875], [2.652, 2.42, 18.473], [9.791, 9.753, 14.162], [1.375, 9.114, 17.248], [1.454, 4.273, 13.829], [0.716, 2.559, 13.353], [5.438, 6.002, 10.817], [9.4, 2.664, 14.204], [8.791, 0.76, 14.956], [7.39, 8.085, 13.732], [9.004, 8.017, 14.991], [1.874, 6.567, 14.86]]}, "run_times": ["melt and quench of 2 cells with the learned potential PET-MAD, 64 runs (156 atoms): 2,024 to 5,084 s each on 4 vCPUs (AMD EPYC, Intel Xeon).", "r²SCAN relaxation, 128 runs (156 atoms): 91 to 918 s each on 16 vCPUs (AMD EPYC, Intel Xeon).", "HSE06 single point, 4 runs (156 atoms): 401 to 711 s each on 16 vCPUs (AMD EPYC, Intel Xeon)."]}